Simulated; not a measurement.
{"formula": "In6WO12", "space_group": "R-3", "property": "dielectric response", "method": {"name": "r²SCAN perturbation theory, at 0 K", "program": "dft", "known_error": "In our tests against measurements, in r²SCAN, electronic permittivities under 5, in transition metals' compounds, were typically 10% off (4 crystals), and static ones from 20 to 40 were 16% off (20, mostly measured at room temperature)."}, "notes": ["The indices and the reflectance, at normal incidence, hold well below the gap and above the vibrations, and the polarisability is by Clausius and Mossotti's relation. A single permittivity is a mean over directions, and the single index and the reflectance follow from the mean electronic permittivity. The principal indices are listed lowest first, and the birefringence is their spread.", "Tensors have x along a and y in the plane of a and b, and a Born tensor is that of the atom at its site's listed position, with a row for each direction of the field. An element's sites are numbered in the structure's order.", "The listed frequencies are harmonic, at Γ and transverse, with each degenerate set given once. Stability away from Γ wasn't calculated.", "The values leave out spin–orbit coupling.", "The remaining notes are on the crystal's structure and ground state.", "The gap in r²SCAN is typically 20 to 30% too narrow, by our tests."], "structure": {"cell": {"a": 9.518, "c": 8.95}, "sites": [["In", "18f", 0.0331, 0.2493, 0.6442], ["W", "3a", 0, 0, 0], ["O", "18f", 0.0167, 0.1766, 0.8813], ["O", "18f", 0.0193, 0.2186, 0.3945]], "relaxed_in": "r²SCAN", "starting_structure": "a measured one from the Crystallography Open Database"}, "values": {"static_permittivity": 35.8, "electronic_permittivity": 4.83, "ionic_permittivity": 30.9, "refractive_index": 2.2, "principal_refractive_indices": [2.156, 2.218, 2.218], "birefringence": 0.062, "reflectance_below_the_gap": 0.14, "electronic_polarisability_Å3_per_formula_unit": 31.3, "static_permittivity_tensor": [[44.6, 0, 0], [0, 44.6, 0], [0, 0, 18.1]], "electronic_permittivity_tensor": [[4.92, 0, 0], [0, 4.92, 0], [0, 0, 4.65]], "born_charges_e": [{"site": "In", "mean": 3.55, "tensor": [[3.38, 0.32, -0.01], [0.22, 3.7, -0.48], [-0.17, 0.02, 3.58]]}, {"site": "W", "mean": 8.3, "tensor": [[8.82, -0.24, 0], [0.24, 8.82, 0], [0, 0, 7.26]]}, {"site": "O1", "mean": -2.72, "tensor": [[-2.14, 1.02, -0.5], [0.93, -3.33, 1.13], [-0.59, 1.27, -2.7]]}, {"site": "O2", "mean": -2.21, "tensor": [[-2.34, -0.23, -0.14], [-0.12, -2.22, -0.02], [0.05, -0.1, -2.09]]}], "infrared_active_frequencies_cm-1": [93, 99, 136, 169, 175, 194, 235, 246, 300, 305, 355, 383, 407, 494, 510, 573, 599, 626], "permittivity_that_each_adds": [13.5, 0.33, 8.11, 0.01, 0.8, 0.2, 0.17, 0.02, 3.44, 2.39, 0.31, 0.03, 0.0, 0.84, 0.2, 0.36, 0.15, 0.1], "other_optical_frequencies_cm-1": [97, 122, 129, 140, 181, 202, 228, 266, 343, 344, 412, 454, 458, 489, 576, 624, 680, 819], "highest_polar_longitudinal_frequency_cm-1": 698}, "ground_state": {"method": "r²SCAN", "program": "dft", "energy_above_hull_meV_per_atom": 7, "magnetic_order": "none"}, "notes_on_the_results": {"notes": ["Of the 30.9 that the ions add to the mean permittivity, 13.5 comes from the vibration at 93 cm⁻¹ (kinetic energy 66% In, 20% O and 14% W), 8.11 from that at 136 cm⁻¹ (42% O, 38% In and 19% W) and 3.44 from that at 300 cm⁻¹ (85% O and 11% In). The polar vibrations' mean frequency, weighted by what each adds and taken over inverse squares, is 120 cm⁻¹.", "The lowest optical vibration's kinetic energy is 66% In, 20% O and 14% W, and the highest one's 100% O.", "The structure's symmetry forbids piezoelectricity."]}, "run_times": {"this_property": ["r²SCAN DFPT Γ-point phonons, permittivity and Born charges with their ground state (19 atoms, 81 k-points, 200-point k-mesh for the field's response in a reduced basis): 16 min on 16 vCPUs (Intel Xeon)."]}}